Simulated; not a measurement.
{"formula": "Ca2Co2B2P4O16(OH)2·4H2O", "space_group": "P-1", "property": "effective masses", "method": {"name": "r²SCAN+U without spin–orbit coupling or phonons, as the bare bands' conductivity masses, averaged over each edge's carriers at 300 K", "program": "The DFT code and BoltzTraP2 26.3.1"}, "notes": ["A carrier's mass is the harmonic mean over directions.", "The distance to the next band is the least at one k-point, among the states within 0.1 eV of the edge.", "A density-of-states mass is that of one band with both spins which would hold as many carriers.", "The moments are held in their order, which a real crystal may have lost at 300 K. Another order, even of nearly the same energy, can halve or double a heavy mass.", "Values are capped at 50 mₑ. A heavier mass is only rough, and the interpolation's noise can make it far too light.", "These masses can depend strongly on the U, and with the same U two codes differed by a quarter in one of our tests. Real carriers in such a crystal may hop as small polarons, which are left out.", "Coordinates of k are in the reciprocal axes of the conventional cell.", "The remaining notes are on the crystal's structure and ground state.", "In our tests on oxides, the gap in r²SCAN with a U missed measured ones by 0.5 eV on average, and was about as often too wide as too narrow.", "r²SCAN+U can choose the wrong magnetic order, or give one to a crystal that really has none."], "caution": "Some of these results are doubtful; see the notes after them.", "values": {"electron_mass_mₑ": "over 50", "electron_masses_by_direction_mₑ": {"at 8° from the normal to the bc plane": "over 50", "at 7° from the normal to the ac plane": "over 50", "at 3° from c": "over 50"}, "electron_density_of_states_mass_mₑ": 19, "effective_density_of_conduction_states_at_300_K_per_cm3": 2.1e+21, "conduction_bottom_at": "zone-boundary point k = (0.5, 0, 0)", "distance_to_the_next_conduction_band_of_its_spin_eV": 0.02, "distance_to_the_conduction_bottom_of_the_other_spin_eV": 1.38, "hole_mass_mₑ": "over 50", "hole_masses_by_direction_mₑ": {"along a": 26, "at 9° from the normal to the ab plane": "over 50", "at 19° from b": "over 50"}, "hole_density_of_states_mass_mₑ": 15, "effective_density_of_valence_states_at_300_K_per_cm3": 1.5e+21, "valence_top_at": "zone-boundary point k = (0.5, 0, 0)", "distance_to_the_next_valence_band_of_its_spin_eV": 0.02, "distance_to_the_valence_top_of_the_other_spin_eV": 0.28}, "structure": {"cell": {"a": 6.571, "b": 7.849, "c": 8.831, "alpha": 69.39, "beta": 83.89, "gamma": 74.23}, "sites": [["Ca", "2i", 0.0821, 0.0514, 0.1582], ["Co", "2i", 0.3244, 0.1759, 0.4036], ["H", "2i", 0.0781, 0.2752, 0.62], ["H", "2i", 0.0881, 0.5707, 0.1196], ["H", "2i", 0.161, 0.3647, 0.8876], ["H", "2i", 0.2677, 0.5541, 0.3207], ["H", "2i", 0.2744, 0.36, 0.6187], ["B", "2i", 0.461, 0.5184, 0.7909], ["P", "2i", 0.2055, 0.7638, 0.5484], ["P", "2i", 0.4388, 0.7885, 0.9349], ["O", "2i", 0.0026, 0.1852, 0.3626], ["O", "2i", 0.032, 0.3272, 0.9299], ["O", "2i", 0.1665, 0.76, 0.382], ["O", "2i", 0.2415, 0.9329, 0.9533], ["O", "2i", 0.2297, 0.2624, 0.5965], ["O", "2i", 0.327, 0.463, 0.2646], ["O", "2i", 0.327, 0.5564, 0.6517], ["O", "2i", 0.3517, 0.8908, 0.5383], ["O", "2i", 0.3635, 0.6496, 0.877], ["O", "2i", 0.3928, 0.1336, 0.1795], ["O", "2i", 0.4573, 0.3259, 0.895]], "relaxed_in": "r²SCAN+U (U = 2.3 eV on Co)", "starting_structure": "a calculated one from the Materials Project"}, "ground_state": {"method": "r²SCAN+U", "program": "dft", "energy_above_hull_meV_per_atom": 0, "magnetic_order": "ferromagnetic", "kind_of_order_is_decided_in_this_method": false}, "notes_on_the_results": {"notes": ["Electrons, whose edge lies at the zone-boundary point k = (0.5, 0, 0): 360 mₑ at 8° from the normal to the bc plane, 700 at 7° from the normal to the ac plane and 2000 at 3° from c, with a harmonic mean of 630. Their density-of-states mass, that of one band with both spins which would hold as many carriers as all their valleys do, is 18.9 mₑ. At the edge's own wavevector, the next band of its spin lies 0.05 eV higher. Among the states within 0.1 eV of the edge, that vertical distance falls to about 0.02 eV. The other spin's edge lies about 1.38 eV higher.", "Holes, whose edge lies at the zone-boundary point k = (0.5, 0, 0): 26.3 mₑ along a, 640 at 9° from the normal to the ab plane and 1100 at 19° from b, with a harmonic mean of 74. Their density-of-states mass, that of one band with both spins which would hold as many carriers as all their valleys do, is 15.4 mₑ. At the edge's own wavevector, the next band of its spin lies 0.20 eV lower. Among the states within 0.1 eV of the edge, that vertical distance falls to about 0.02 eV. The other spin's edge lies about 0.28 eV lower.", "The remaining notes are on the crystal's structure and ground state.", "The magnetic order is undecided, since the lowest states are too close to rank with confidence."], "on_the_method": {"known_error": "We have no test on magnets or on bands as narrow as its electrons' and holes', whose masses depend strongly on the functional and the U, and whose real carriers often hop as small polarons."}}, "run_times": {"this_property": ["r²SCAN+U single point with band energies, 5 runs (42 atoms, 120 k-points, spin-polarised): from 46 s (bands at 1 k-point) to 2.5 min (bands at 320 k-points) on 16 vCPUs (AMD EPYC), summing to 8.6 min.", "BoltzTraP2, band interpolation and Boltzmann transport (42 atoms, 8 bands, 182 irreducible k-points): 5 s on 4 vCPUs (Intel Xeon).", "Together these used 2.3 vCPU-hours."]}}